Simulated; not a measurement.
{"stack_from_the_bottom_up": "MoSi2(110) | 7 atomic planes of Ta-terminated rock-salt TaN(111) | MoSi2(110)", "subject": "The electrical resistance and the adhesion of a thin crystalline layer between two conductors, as at the floor of a via in a chip's wiring.", "series": ["Conductors on both sides of 7 atomic planes of Ta-terminated rock-salt TaN(111) (what changes is the conductor, and with it the match of the lattices)", "Films of Ta-terminated rock-salt TaN(111) between two crystals of MoSi2(110) (what changes is the film's thickness)", "Liners between two crystals of MoSi2(110) (what changes is the liner, which is one sheet, a film of about 1 nm, or a few such films)"], "method": {"structure": "Plane-wave PAW r²SCAN in our DFT code, at 0 K, with a smooth cutoff centred on 510 eV and no spin–orbit coupling. The slab has 139 atoms and 55 Å², with vacuum beyond it and a dipole correction. Its crystals share one plane lattice, at which each bulk was relaxed along the normal. Each lead's outer planes keep that bulk's spacing, and the upper ones move as one block. The rest was relaxed with 16 k-points in the plane and 0.2 eV of Gaussian smearing, without spin.", "search": "The learned potentials PET-MAD-XS and PET-MAD proposed forms, in 720 relaxations and short anneals. Those varied each crystal's translation and twin, and the number of each lead's atoms at its face (by whole formula units), which come from or go to its bulk. The first, independent searches ended 0.00 and 0.03 J/m² over PET-MAD's lowest, and others went on from their forms, so a lower one may well exist. r²SCAN relaxed 3 forms, and the lowest that kept both leads' crystals whole is given, whose start PET-MAD had put 0.02 J/m² over its own. The faces, their terminations and orientation, and the repeat were chosen, and not searched. The interfaces were kept sharp, so mixing and reaction weren't tried. A separate search, which let N move, follows the structure.", "resistance": "Landauer transmission at zero bias between two semi-infinite perfect crystals, from plane-wave PAW DFT in our DFT code, in r²SCAN, PBEsol and LAK (the meta-GGA of Lebeda, Aschebrock and Kümmel), all on one structure. The junction's potential comes from a slab of 229 atoms, with about 15 Å or more of each crystal, k-points that span 38 Å or more, a Gaussian smearing of 0.1 eV and no search for lower electronic states. Each crystal's potential comes from a bulk run of its own. The plane waves fade out smoothly around 510 eV in r²SCAN, 480 eV in PBEsol and 570 eV in LAK. The conductance per area, G, is averaged over the electrons' energies at 300 K, with the atoms at rest, and is summed over 100 inequivalent k-points in r²SCAN, on a fixed mesh of 14×14. With G₁ and G₂ the perfect crystals' ballistic conductances, the specific resistance is 1/G − (1/G₁ + 1/G₂)/2, a formula that takes the arriving electrons' directions to be randomised. 1 fΩ m² is 10⁻¹⁵ Ω m².", "adhesion": "The work of adhesion parts two materials. A bare lead is left with a perfect, pure face, for which any atoms come from or go to its bulk, and a film stays on its other side. The stack has the same layers from both ends, so only its upper side was parted. Each half keeps the stack's plane lattice, and was shaken and relaxed by r²SCAN, with no search for reconstructions. The energies are single points with 28 k-points and 0.15 eV of smearing, extrapolated to none, each with a search for lower electronic states, which tries other magnetic orders in r²SCAN only. PBEsol and RPBE use r²SCAN's structures, scaled evenly to their own mean volume of the two leads."}, "checks_and_errors": {"resistance": "This method missed its lab check. On sharp joins of 27 pairs of elemental metals, the main method differed from the resistances measured in cold, mostly sputtered multilayers by a factor of 1.8 on average, with 16 too high, and several off by over threefold. A magnet counted by a quarter of the sum of its two spins' resistances. Without the 4 pairs that mix most in those samples the mean factor was 1.6. Where two pairs' measurements differ by over 75%, it ordered them rightly 83% of the time. Through a layer of h-BN it was many orders of magnitude under the one measurement, whose transferred sheet may not have been in clean contact. We found no usable measurement for a conducting liner, a residue or a compound's join. As a second code, SIESTA with TBtrans repeated 88 of our smaller junctions in PBEsol, on the same structures and by the same formula. Of those, 53 had a liner or residue, and 81 were drawn at random. It gave no result on 2 more. It hadn't finished 2 more. Our DFT code's whole resistance differed from SIESTA's by a median 1.9%, and by at most 17%.", "adhesion": "Works of adhesion missed our lab check, on 12 similar pairs, nearly all with Cu. Clean cells at 0 K differed from the measurements, most of which were made hot, by 99% of their size on average (10 too high).", "our_tests_of_these_stacks": "In 12 stacks, longer leads with refined k-points moved the resistance by under 4%, but by 9% through graphene. In eight, denser k-points moved the work by under 1%. Relaxing 4 Å more of each lead moved the work by up to 3%, and the resistance by up to 4% in six joins and by 5, 9 and 21% through three crystalline films. In 11 such stacks drawn at random, a search of twice the effort from another seed found a form over 0.01 J/m² lower once, by 0.08 J/m². The match matters more: Mo(001) | TiN(001) | Mo(001) had about three times the resistance and twice the adhesion with Mo[100] along TiN[110], atom for atom, as with their cube axes aligned, at 8:9 cells. ", "limits": "The film has no vacancies or grain boundaries, and its atoms are at rest, so it lacks a real film's own resistivity, and its resistance needn't rise with its thickness. A real liner is often amorphous, off its formula or oxidised. A small repeat has no widely spaced misfit dislocations, and fixes the crystals' orientation and strain. The given work keeps TaN's Ta face ideal, both in the stack and bare, though the bare face is only a local minimum. "}, "layers_in_r²SCAN": {"lower MoSi2": {"crystal": "C11b", "surface_cells": 3, "principal_strains_in_the_plane_percent": [1.7, 1.6], "strain_along_the_normal_percent": -0.5}, "TaN": {"crystal": "rock salt", "surface_cells": 7, "principal_strains_in_the_plane_percent": [-3.1, -3.3], "height_from_its_lowest_atom_to_its_highest_A": 8.32, "mean_and_largest_distance_of_an_atom_from_its_crystal's_site_A": [0.15, 0.25], "least_angle_between_its_closest_rows_of_metal_or_Si_atoms_and_those_of_the_crystal_below_deg": 19}, "upper MoSi2": {"crystal": "C11b", "surface_cells": 3, "principal_strains_in_the_plane_percent": [1.7, 1.6], "strain_along_the_normal_percent": -0.5, "least_angle_between_its_closest_rows_of_metal_or_Si_atoms_and_those_of_the_crystal_below_deg": 19}, "atoms_added_to_the_lower_and_the_upper_lead's_perfect_face": [0, 0]}, "resistance": {"by_method": {"r²SCAN": {"specific_resistance_fOhm_m2": 12.9, "conductance_per_fOhm_m2": 0.04671, "perfect_crystal's_ballistic_conductance_per_fOhm_m2": 0.117, "percent_of_channels_reflected": 60.1, "change_in_the_resistance_on_every_other_k_point_percent": -5.5}, "PBEsol": {"specific_resistance_fOhm_m2": 12.5, "conductance_per_fOhm_m2": 0.04859, "perfect_crystal's_ballistic_conductance_per_fOhm_m2": 0.124, "percent_of_channels_reflected": 60.8, "change_in_the_resistance_on_every_other_k_point_percent": -3.0}, "LAK": {"specific_resistance_fOhm_m2": 14.6, "conductance_per_fOhm_m2": 0.04175, "perfect_crystal's_ballistic_conductance_per_fOhm_m2": 0.107, "percent_of_channels_reflected": 61.0, "change_in_the_resistance_on_every_other_k_point_percent": -3.2}}, "range_across_methods_as_percent_of_their_mean": 15.9, "what_it_adds_to_a_via_of_10_by_10_nm_in_r²SCAN_ohm": 129}, "adhesion": {"TaN | upper MoSi2": {"work_of_adhesion_J_m2": {"r²SCAN": 4.75, "PBEsol": 4.97, "RPBE": 4.15}, "work_functions_of_the_parted_faces_in_r²SCAN_eV": {"lower half": 5.14, "upper half": 4.15}}}, "with_copper_for_comparison": {"Cu(111) | 7 atomic planes of Ta-terminated rock-salt TaN(111) | Cu(111)": {"specific_resistance_fOhm_m2": {"r²SCAN": 2.15, "PBEsol": 2.08, "LAK": 2.22}, "least_work_of_adhesion_J_m2": {"r²SCAN": 4.02, "PBEsol": 4.27, "RPBE": 3.26}, "notes": ["These values are for the TaN's ideal Ta face. The lowest form that we found with N moved out from beneath such a face (2 N at the lower face and 2 N at the upper face, where each plane has 9 sites) is 0.63 J/m² lower in r²SCAN (8% of the two interfaces' summed works). Its resistance in fΩ m² is 3.26 in r²SCAN, 3.02 in PBEsol and 3.39 in LAK. Parting that form where it has such N takes 3.08 and 3.06 J/m² in r²SCAN, counted to bare TaN that keeps the moved N, and not to the ideal bare face, which mostly lies higher. That form also has the other twin and another number of atoms at a conductor's face."]}}, "bonds_and_charges_in_r²SCAN": {"lower MoSi2 | TaN": {"spacing_of_the_two_first_layers_A": 2.33, "their_ranges_of_heights_A": [0.45, 0.21], "pairs_of_the_two_materials": {"Si-N": {"shortest_A": 3.65}, "Si-Ta": {"shortest_A": 2.48, "within_3.07_A": {"per_nm2": 23.7, "mean_A": 2.76}}, "Mo-N": {"shortest_A": 3.73}, "Mo-Ta": {"shortest_A": 2.67, "within_3.48_A": {"per_nm2": 16.4, "mean_A": 3.07}}}, "atoms_at_the_interface": {"lower MoSi2": {"Si": {"atoms": 6, "mean_bader_charge_e": -0.34}, "Mo": {"atoms": 3, "mean_bader_charge_e": 0.01}}, "TaN": {"Ta": {"atoms": 7, "mean_bader_charge_e": 1.15}}}}, "TaN | upper MoSi2": {"spacing_of_the_two_first_layers_A": 2.33, "their_ranges_of_heights_A": [0.25, 0.48], "pairs_of_the_two_materials": {"N-Si": {"shortest_A": 3.6}, "N-Mo": {"shortest_A": 3.72}, "Ta-Si": {"shortest_A": 2.47, "within_3.07_A": {"per_nm2": 23.7, "mean_A": 2.76}}, "Ta-Mo": {"shortest_A": 2.68, "within_3.48_A": {"per_nm2": 16.4, "mean_A": 3.05}}}, "atoms_at_the_interface": {"TaN": {"Ta": {"atoms": 7, "mean_bader_charge_e": 1.17}}, "upper MoSi2": {"Mo": {"atoms": 3, "mean_bader_charge_e": 0.01}, "Si": {"atoms": 6, "mean_bader_charge_e": -0.35}}}}, "the leads' deeper relaxed planes": {"lower MoSi2": {"Si": {"atoms": 12, "mean_bader_charge_e": -0.1}, "Mo": {"atoms": 6, "mean_bader_charge_e": 0.2}}, "upper MoSi2": {"Mo": {"atoms": 6, "mean_bader_charge_e": 0.2}, "Si": {"atoms": 12, "mean_bader_charge_e": -0.1}}}, "net_bader_charge_e_per_nm2": {"lower MoSi2": -3.6, "TaN": 7.3, "upper MoSi2": -3.7}}, "notes": ["These values are for the TaN's ideal Ta face. The lowest form that we found with N moved out from beneath such a face (1 N at the lower face and 1 N at the upper face, where each plane has 7 sites) is within 0.01 J/m² of the ideal one in r²SCAN. Single points by PBEsol and RPBE put it lower.", "In r²SCAN, PBEsol and LAK: a crystal has few channels. "], "structure": {"about": "The relaxed slab. Its first 18 atoms and its next 18 are perfect crystal, which the lower and the upper lead continue.", "cell_A": [[7.9539, 0.0, 0.0], [-3.977, 6.9025, 0.0], [0.0, 0.0, 44.0]], "atoms_A": [["Si", -1.305, 2.301, 8.752], ["Si", 2.672, 0.0, 8.752], ["Si", 2.672, 4.602, 8.752], ["Si", 5.282, 4.602, 8.752], ["Si", 1.305, 2.301, 8.752], ["Si", 5.282, 0.0, 8.752], ["Mo", 3.977, 2.301, 8.752], ["Mo", 0.0, 0.0, 8.752], ["Mo", 0.0, 4.602, 8.752], ["Si", -1.305, 4.602, 6.5], ["Si", 2.672, 2.301, 6.5], ["Si", 6.649, 0.0, 6.5], ["Si", 1.305, 0.0, 6.5], ["Si", 1.305, 4.602, 6.5], ["Si", 5.282, 2.301, 6.5], ["Mo", 3.977, 4.602, 6.5], ["Mo", 0.0, 2.301, 6.5], ["Mo", 3.977, 0.0, 6.5], ["Mo", 6.641, 1.366, 34.948], ["Mo", -1.313, 5.968, 34.948], ["Mo", 2.664, 3.667, 34.948], ["Si", -0.008, 3.667, 34.948], ["Si", 3.969, 1.366, 34.948], ["Si", 3.969, 5.968, 34.948], ["Si", 1.359, 1.366, 34.948], ["Si", 1.359, 5.968, 34.948], ["Si", 5.336, 3.667, 34.948], ["Mo", 2.664, 5.968, 37.199], ["Mo", -1.313, 3.667, 37.199], ["Mo", 2.664, 1.366, 37.199], ["Si", -0.008, 1.366, 37.199], ["Si", -0.008, 5.968, 37.199], ["Si", 3.969, 3.667, 37.199], ["Si", -2.618, 5.968, 37.199], ["Si", 1.359, 3.667, 37.199], ["Si", 5.336, 1.366, 37.199], ["Si", 2.72, 2.436, 15.556], ["Si", 2.571, 6.893, 15.555], ["Si", -1.26, 4.463, 15.55], ["Si", 1.361, 4.618, 15.221], ["Si", 5.286, 2.304, 15.672], ["Si", 1.29, -0.003, 15.599], ["Mo", 0.054, 2.268, 15.48], ["Mo", -0.041, 6.865, 15.474], ["Mo", 3.967, 4.661, 15.453], ["Si", 2.701, 4.617, 13.183], ["Si", -1.317, 2.283, 13.285], ["Si", 2.65, 0.001, 13.284], ["Si", 5.278, 0.01, 13.263], ["Si", -2.653, 4.598, 13.279], ["Si", 1.325, 2.294, 13.257], ["Mo", -0.024, 4.586, 13.226], ["Mo", 3.981, 2.301, 13.278], ["Mo", 0.006, 0.012, 13.251], ["Si", 6.648, 0.006, 11.007], ["Si", -1.318, 4.602, 10.987], ["Si", 2.676, 2.295, 11.012], ["Si", 5.285, 2.297, 11.011], ["Si", 1.309, 0.006, 11.016], ["Si", 1.303, 4.599, 10.988], ["Mo", 3.975, -0.002, 10.999], ["Mo", 3.984, 4.599, 10.993], ["Mo", 0.0, 2.304, 10.999], ["Ta", 4.147, 3.584, 17.887], ["Ta", 1.339, 4.671, 17.7], ["Ta", -1.608, 5.611, 17.798], ["Ta", 3.617, 6.666, 17.883], ["Ta", 4.803, 0.714, 17.882], ["Ta", 1.898, 1.601, 17.813], ["Ta", -0.99, 2.704, 17.91], ["N", 4.641, 5.279, 19.275], ["N", 1.845, 6.212, 19.205], ["N", 3.127, 0.335, 19.1], ["N", 0.188, 1.424, 19.263], ["N", 5.253, 2.37, 19.338], ["N", 2.426, 3.308, 19.114], ["N", -0.313, 4.33, 19.069], ["Ta", -1.99, 4.115, 20.508], ["Ta", 2.861, 4.874, 20.6], ["Ta", 0.048, 5.845, 20.561], ["Ta", 1.465, 0.08, 20.53], ["Ta", 6.406, 0.963, 20.457], ["Ta", 3.429, 1.964, 20.561], ["Ta", 0.838, 3.087, 20.585], ["N", -1.65, 5.685, 22.035], ["N", 3.614, 6.62, 21.683], ["N", 4.727, 0.673, 21.723], ["N", 1.688, 1.714, 22.004], ["N", -1.002, 2.624, 21.704], ["N", 4.225, 3.635, 21.713], ["N", 1.14, 4.714, 22.067], ["Ta", -0.627, 4.203, 23.187], ["Ta", 4.458, 5.291, 23.162], ["Ta", 1.906, 6.403, 23.172], ["Ta", 3.048, 0.498, 23.108], ["Ta", -0.086, 1.321, 23.194], ["Ta", 5.217, 2.339, 23.149], ["Ta", 2.469, 3.428, 23.128], ["N", 0.069, 5.958, 24.387], ["N", 1.276, 0.085, 24.373], ["N", 6.194, 1.01, 24.66], ["N", 3.48, 2.081, 24.571], ["N", 0.643, 3.054, 24.415], ["N", 5.628, 4.017, 24.557], ["N", 2.848, 4.948, 24.616], ["Ta", 1.099, 4.7, 25.887], ["Ta", -1.632, 5.692, 25.836], ["Ta", 3.529, 6.613, 25.78], ["Ta", 4.505, 0.637, 25.928], ["Ta", 1.692, 1.768, 25.776], ["Ta", -1.133, 2.659, 25.807], ["Ta", 3.995, 3.674, 26.022], ["Mo", 2.724, 1.336, 28.22], ["Mo", 2.623, 5.907, 28.201], ["Mo", -1.341, 3.735, 28.256], ["Si", 4.022, 3.684, 28.496], ["Si", -0.01, 1.356, 28.017], ["Si", -0.029, 5.948, 28.117], ["Si", 5.387, 1.529, 28.134], ["Si", -2.717, 5.964, 28.145], ["Si", 1.408, 3.515, 28.143], ["Mo", -1.305, 5.982, 30.441], ["Mo", 2.636, 3.659, 30.475], ["Mo", 6.642, 1.358, 30.411], ["Si", 3.985, 1.361, 30.448], ["Si", 3.966, 5.979, 30.437], ["Si", 0.016, 3.658, 30.42], ["Si", 1.34, 5.968, 30.421], ["Si", 5.369, 3.685, 30.518], ["Si", 1.345, 1.35, 30.421], ["Mo", -1.306, 3.663, 32.702], ["Mo", 2.663, 1.369, 32.698], ["Mo", 2.662, 5.968, 32.699], ["Si", -0.004, 5.974, 32.685], ["Si", 3.966, 3.665, 32.712], ["Si", -0.007, 1.362, 32.69], ["Si", 1.345, 3.668, 32.718], ["Si", 5.34, 1.359, 32.689], ["Si", -2.619, 5.973, 32.693]]}, "forms_with_N_moved_into_an_interface": {"method": "A separate search moved N from the plane just beneath either Ta face into the interface, and left vacancies. An N counts as moved if it ends beyond the outer Ta plane's mean height. In 225 relaxations, the learned potentials PET-MAD-XS and PET-MAD varied how many moved, their places and the crystals' translation. r²SCAN relaxed their lowest form for 3 counts of moved N. The share between the two faces is the potentials' choice, and an energy covers both. N wasn't taken from deeper planes or dissolved in a neighbour, so a lower form may well exist, and no barrier was calculated. The single points, transmissions and partings are made as for the given form, and the last two only where this one is lower.", "r²SCAN_energy_over_the_lowest_ideal_form_on_the_relaxations'_k_points_J_m2": {"1 N at the lower face and 0 at the upper": 0.03, "1 N at the lower face and 1 at the upper": -0.01, "2 N at the lower face and 1 at the upper": 0.14}, "the_lowest": {"form": "At lower MoSi2 | TaN, 1 N, for a plane's 7, lies 1.0 Å beyond the mean height of the TaN's outer Ta plane, and 1.9 Å from the nearest atom (Si) of the other material. At TaN | upper MoSi2, 1 N, for a plane's 7, lies 1.0 Å beyond the mean height of the TaN's outer Ta plane, and 1.9 Å from the nearest atom (Si) of the other material.", "single_point_energy_over_the_given_form_J_m2": {"r²SCAN": 0.01, "PBEsol": -0.03, "RPBE": -0.06}}}, "run_times": ["r²SCAN relaxation of a bulk crystal, in our DFT code (3 atoms): 16 s on 16 vCPUs (AMD EPYC).", "r²SCAN relaxation of a bulk crystal, in our DFT code (2 atoms): 6 s on 8 vCPUs (AMD EPYC).", "r²SCAN relaxation of the bulk crystals on their common plane lattice, in our DFT code (2 atoms): 120 s on 16 vCPUs (AMD EPYC).", "search for the stack's forms with the learned potentials PET-MAD-XS and PET-MAD, 4 runs (139 atoms): 674 to 939 s each on 16 vCPUs (AMD EPYC, Intel Xeon).", "r²SCAN relaxation of the stack, in our DFT code, 3 runs (139 atoms): 43 to 54 s each on one H200.", "r²SCAN single point, in our DFT code, 3 runs (45 to 139 atoms): 22 to 79 s each on one H200.", "r²SCAN relaxation of one of the parted halves, in our DFT code, 2 runs (45 to 94 atoms): 10 to 18 s each on one H200.", "PBEsol relaxation of a bulk crystal, in our DFT code (3 atoms): 18 s on 16 vCPUs (AMD EPYC).", "PBEsol single point, in our DFT code, 3 runs (45 to 139 atoms): 16 to 45 s each on one H200.", "RPBE relaxation of a bulk crystal, in our DFT code (3 atoms): 26 s on 16 vCPUs (AMD EPYC).", "RPBE single point, in our DFT code, 3 runs (45 to 139 atoms): 15 to 39 s each on one H200.", "r²SCAN transmission in our DFT code (229 atoms): 93 s on one H200.", "PBEsol transmission in our DFT code (229 atoms): 79 s on one H200.", "LAK transmission in our DFT code (229 atoms): 98 s on one H200.", "search for forms with N moved into an interface with the learned potentials PET-MAD-XS and PET-MAD (139 atoms): 409 s on 16 vCPUs (Intel Xeon).", "r²SCAN relaxation of the stack, in our DFT code, 3 runs (139 atoms): 49 to 58 s each on one H100.", "r²SCAN single point, in our DFT code (139 atoms): 89 s on one H100.", "PBEsol single point, in our DFT code (139 atoms): 45 s on one H100.", "RPBE single point, in our DFT code (139 atoms): 43 s on one H100."]}